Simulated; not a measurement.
{"formula": "Ba2TeSe5", "space_group": "Cm", "property": "phonon spectrum", "method": {"name": "harmonic phonons by finite displacements in r²SCAN+rVV10", "program": "The DFT code for the forces and phonopy 4.13 for the dynamical matrices, with our own scripts for the force constants, their interpolation and the sums", "known_error": "In our tests of r²SCAN on insulators without moments, the highest optical frequency at Γ, without any longitudinal shift, was typically 1.3% from the measured one (91 crystals) and the entropy at 298 K 1.2% (62), with nine in ten within about 6 and 4%, but one soft polar mode was 30% too low. Those tests had phonopy's usual interpolation, and not this one, which hasn't been tested against measurement. It's least sure for the softest sound waves, which it can make too stiff or too soft, and so for the displacements, above all in layers, chains or molecules."}, "notes": ["The force constants are from frozen waves at 6 distinct wavevectors, on a superlattice that is at least 13 Å across.", "The LO–TO splitting is from Born charges and ε∞ found by perturbation theory with r²SCAN.", "The sums over the modes are given whether or not the crystal survives to each temperature, and leave out anharmonicity and thermal expansion.", "An instability between the calculated wavevectors could be missed, as could a weak one to a uniform strain.", "The Debye temperature is that of a Debye spectrum with the same mean frequency, and can lie far from the usual one, which rests on the sound waves.", "Wavevectors q are in the reciprocal axes of the conventional cell.", "The values leave out spin–orbit coupling.", "The remaining notes are on the crystal's structure and ground state.", "Without spin–orbit coupling, a narrow gap in r²SCAN+rVV10 of a compound of Sb, Te, Hg or Tl can be too wide as well as too narrow."], "values": {"has_imaginary_modes": false, "highest_frequency_cm-1": 229, "optical_frequencies_at_gamma_cm-1": [37, 41, 59, 63, 67, 75, 78, 84, 85, 89, 93, 103, 107, 124, 124, 134, 139, 188, 198, 215, 226], "frequencies_at_zone_boundary_cm-1": {"q = (1/2, 1/2, 1/2)": [37, 39, 42, 52, 54, 58, 59, 76, 79, 83, 86, 94, 96, 104, 110, 114, 121, 125, 133, 142, 193, 194, 219, 222], "q = (1/2, 1/2, 0)": [39, 42, 46, 48, 63, 63, 69, 74, 75, 78, 87, 89, 95, 99, 108, 109, 117, 122, 135, 141, 199, 207, 213, 217], "q = (1, 0, 1/2)": [40, 41, 46, 48, 61, 63, 66, 73, 75, 76, 86, 90, 94, 101, 106, 114, 115, 128, 136, 138, 197, 208, 212, 221], "q = (1, 0, 0)": [41, 41, 53, 58, 60, 61, 63, 68, 78, 78, 86, 88, 96, 103, 108, 122, 126, 126, 140, 147, 188, 198, 216, 229], "q = (0, 0, 1/2)": [44, 44, 47, 48, 59, 66, 66, 68, 73, 74, 91, 91, 93, 100, 108, 109, 116, 126, 134, 139, 197, 208, 212, 221]}, "dispersion_cm-1": {"(ζ, 0, 0)": {"ζ = 0": [0, 0, 0, 37, 41, 59, 63, 67, 75, 84, 85, 88, 93, 99, 103, 112, 124, 125, 139, 149, 188, 199, 215, 226], "ζ = 1/4*": [15, 16, 32, 42, 43, 59, 63, 67, 77, 83, 86, 88, 94, 99, 102, 112, 124, 125, 139, 149, 189, 200, 215, 226], "ζ = 1/2*": [28, 29, 46, 51, 57, 60, 62, 69, 79, 80, 87, 88, 95, 100, 102, 112, 124, 124, 141, 147, 191, 201, 216, 227], "ζ = 3/4*": [38, 38, 50, 57, 60, 61, 64, 71, 74, 79, 87, 87, 95, 102, 106, 117, 125, 125, 143, 145, 189, 199, 216, 228], "ζ = 1": [41, 41, 53, 58, 60, 61, 63, 68, 78, 78, 86, 88, 96, 103, 108, 122, 126, 126, 140, 147, 188, 198, 216, 229]}, "(0, ζ, 0)": {"ζ = 0": [0, 0, 0, 38, 41, 62, 63, 67, 75, 78, 84, 85, 89, 95, 103, 107, 124, 132, 134, 139, 189, 198, 217, 226], "ζ = 1/4*": [17, 24, 37, 41, 46, 61, 66, 70, 77, 77, 81, 89, 91, 94, 106, 108, 121, 130, 135, 140, 195, 199, 214, 221], "ζ = 1/2*": [33, 43, 47, 52, 59, 60, 69, 71, 75, 78, 80, 91, 98, 102, 109, 110, 118, 123, 135, 143, 198, 206, 213, 215], "ζ = 3/4*": [44, 46, 53, 57, 58, 59, 61, 70, 76, 82, 83, 94, 98, 103, 107, 113, 121, 129, 135, 145, 194, 199, 215, 224], "ζ = 1": [41, 41, 53, 58, 60, 61, 63, 68, 78, 78, 86, 88, 96, 103, 108, 122, 126, 126, 140, 147, 188, 198, 216, 229]}, "(0, 0, ζ)": {"ζ = 0": [0, 0, 0, 37, 41, 59, 66, 67, 75, 82, 85, 85, 91, 93, 103, 108, 124, 133, 136, 141, 188, 200, 215, 226], "ζ = 1/8*": [14, 16, 22, 40, 44, 60, 65, 67, 76, 81, 86, 86, 90, 93, 104, 108, 124, 132, 135, 141, 190, 201, 214, 225], "ζ = 1/4*": [27, 29, 41, 45, 48, 63, 64, 67, 76, 80, 88, 89, 91, 94, 105, 108, 122, 130, 135, 140, 193, 204, 213, 223], "ζ = 3/8*": [38, 40, 48, 49, 56, 63, 66, 67, 74, 77, 90, 91, 93, 98, 106, 109, 118, 127, 134, 139, 196, 207, 212, 221], "ζ = 1/2": [44, 44, 47, 48, 59, 66, 66, 68, 73, 74, 91, 91, 93, 100, 108, 109, 116, 126, 134, 139, 197, 208, 212, 221]}}, "density_of_states": {"bin_width_cm-1": 20, "percent_of_modes": [0, 5, 17, 18, 15, 14, 11, 3, 0, 5, 8, 3]}, "mean_frequency_cm-1": 105, "mean_frequency_by_element_cm-1": {"Ba": 71, "Te": 101, "Se": 120}, "debye_temperature_of_the_mean_frequency_K": 202, "widest_gap_cm-1": 38, "branch_groups": [{"branches": 20, "range_cm-1": [0, 149], "kinetic_energy_percent": {"Se": 59, "Ba": 30, "Te": 12}}, {"branches": 4, "range_cm-1": [187, 229], "kinetic_energy_percent": {"Se": 82, "Te": 17}}], "zero_point_energy_meV_per_atom": 19.6, "vibrational_free_energy_meV_per_atom": {"50 K": 18, "100 K": 10, "200 K": -20, "298 K": -61, "600 K": -234, "1000 K": -522}, "vibrational_entropy_J_per_K_mol_atoms": {"50 K": 8.7, "100 K": 20.6, "200 K": 35.9, "298 K": 45.5, "600 K": 62.7, "1000 K": 75.4}, "isochoric_heat_capacity_J_per_K_mol_atoms": {"50 K": 13.4, "100 K": 20.3, "200 K": 23.5, "298 K": 24.3, "600 K": 24.8, "1000 K": 24.9}, "isochoric_specific_heat_at_298_K_J_per_g_K": 0.244, "mean_on_site_force_constant_N_per_m": {"Ba": 46, "Te": 105, "Se": 81}, "rms_displacement_along_one_axis_at_298_K_Å": {"Ba": 0.128, "Te": 0.122, "Se": 0.121}, "rms_displacement_along_one_axis_at_0_K_Å": {"Ba": 0.045, "Te": 0.043, "Se": 0.048}, "rms_displacement_by_axis_at_298_K_Å": {"Ba": {"a": 0.12, "b": 0.138, "c": 0.133}, "Te": {"a": 0.133, "b": 0.112, "c": 0.12}, "Se": {"a": 0.13, "b": 0.111, "c": 0.115}}}, "structure": {"cell": {"a": 11.495, "b": 7.514, "c": 7.654, "beta": 131.79}, "sites": [["Ba", "2a", 0, 0, 0], ["Ba", "2a", 0.5001, 0, 0.4848], ["Te", "2a", 0.1786, 0, 0.7179], ["Se", "2a", 0.6748, 0, 0.2388], ["Se", "4b", 0.2477, 0.257, 0.9993], ["Se", "4b", 0.2557, 0.2514, 0.5007]], "relaxed_in": "r²SCAN+rVV10", "starting_structure": "a calculated one from the Alexandria database"}, "ground_state": {"method": "r²SCAN+rVV10", "program": "dft", "energy_above_hull_meV_per_atom": 30, "magnetic_order": "none"}, "notes_on_the_results": {"notes": ["For the interpolation, each force constant, apart from the dipoles' part, which is summed by Ewald's method, is shared among its pair's periodic images, with weights that fall as the seventh power of their distance, and the shares are then adjusted to meet Born and Huang's conditions of rotational invariance and zero stress. That leaves the modes at the superlattice's own wavevectors as they were calculated.", "The optical frequencies at Γ are without the shift of the longitudinal modes, which takes none above the highest.", "The zone's boundary is listed only where a wave doubles the cell. The softest mode there has 54% of its kinetic energy on Ba, 26% on Se and 19% on Te.", "The dispersion's lines are in the reciprocal axes of the conventional cell, and run from Γ up to the wave that doubles the primitive cell. A point with * is interpolated, which is least sure for the lowest branches, and can make a real mode imaginary, or an imaginary one real. At ζ = 0 the longitudinal modes have their shift for that direction."]}, "run_times": {"this_property": ["r²SCAN+rVV10 single point, 121 runs: from 12 s (8 atoms, 6×6×6 k-mesh) to 45 s (16 atoms, 108 k-points) on 16 vCPUs, summing to 54 min.", "r²SCAN DFPT permittivity and Born charges with their ground state (8 atoms, 180 k-points, 441-point k-mesh for the density and further k-points of its own for the field's response): 3.3 min on 16 vCPUs (AMD EPYC).", "phonopy, phonon spectrum and thermal properties from given force constants (8 atoms): 3 s on 4 vCPUs (AMD EPYC).", "phonopy, phonon spectrum and thermal properties from given force constants (8 atoms): 44 s on 1 vCPU (Intel Xeon).", "phonopy, phonon density of states from given force constants (8 atoms): 18 s on 1 vCPU (Intel Xeon).", "phonopy, phonon dispersion from given force constants (8 atoms): 1 s on 1 vCPU (Intel Xeon).", "Together these used 15 vCPU-hours."]}}